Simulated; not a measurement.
{"formula": "Sr2Au4InSi3", "space_group": "P-4m2", "property": "orbital make-up of the electronic states", "method": {"name": "r²SCAN, with Löwdin's projections of the states", "program": "our DFT code", "known_error": "In our tests on 61 crystals, our DFT code and VASP agreed within 0.05 eV on a centre and 1 point on a share nine times in ten, but another choice of orbitals often changes a share by 10 to 60% of itself, and typically moves a centre by 0.1 eV, or by 0.3 for an early metal's d and 0.7 for a metal's p."}, "notes": ["Our DFT code projects the states on free atoms' orbitals, made orthogonal by Löwdin's method, and our own script averages over energy, so counts and shares are approximate.", "A shell's centre is the mean energy of the middle 80% of its filled states, over all its element's atoms, and its marks are the means around their 10% and 90% points. Its count includes its share of the bonds, so a formally empty shell has one too.", "Energies are from the Fermi level, and states are counted down to −12 eV, or −17 for In 5s, In 5p and Si 3p. A shell may have gaps between its marks, so its centre is a mean and needn't be a level. Weight in a distant band can pull a mark far out, and the centre too.", "Densities of states are of both spins, and are converged to about 5%, except beside narrow peaks and in dips. Those at the Fermi level are averaged over about 0.1 eV, so beside a steep edge they take in its tail.", "The rest of the states lies in shells that aren't named, such as most elements' outer s, or in no orbital, as between the atoms. Most metals' empty p shells aren't projected on, so their neighbours' counts and shares take in part of that weight.", "The empty d shell of Sr is projected on for the shares, and not for the counts.", "The d shell of Sr is wide enough to take in part of the neighbours' states, so its weight at the Fermi level can be too high.", "These states are calculated without spin–orbit coupling, which would split Au 5d and In 5p."], "values": {"filled_shells": {"Au 5d": {"electrons_per_atom": 9.6, "centre_eV": -5.32, "lower_mark_eV": -6.5, "upper_mark_eV": -3.7}, "In 5s": {"electrons_per_atom": 1.3, "centre_eV": -5.8, "lower_mark_eV": -9.3, "upper_mark_eV": -1.5}, "In 5p": {"electrons_per_atom": 2.4, "centre_eV": -3.44, "lower_mark_eV": -8.4, "upper_mark_eV": -0.5}, "Si 3p": {"electrons_per_atom": 3.3, "centre_eV": -3.3, "lower_mark_eV": -6.7, "upper_mark_eV": -0.5}}, "states_at_the_fermi_level_per_eV_per_atom": 0.37, "mean_states_per_eV_per_atom_in_ranges_from_the_fermi_level": {"−1.5 to 0 eV": 0.43, "−0.3 to 0 eV": 0.38, "0 to 0.3 eV": 0.35, "0 to 1.5 eV": 0.31}, "shares_at_the_fermi_level_percent": {"Si 3p": 39, "Sr 4d": 20, "Au 5d": 13, "In 5p": 10, "In 5s": 3, "the rest": 15}, "states_at_the_fermi_level_per_eV_per_atom_of_its_element": {"Sr 4d": 0.37, "Au 5d": 0.12, "In 5s": 0.094, "In 5p": 0.37, "Si 3p": 0.48}}, "structure": {"cell": {"a": 4.417, "c": 10.799}, "sites": [["Sr", "2g", 0, 0.5, 0.2391], ["Au", "1a", 0, 0, 0], ["Au", "1b", 0.5, 0.5, 0], ["Au", "2g", 0, 0.5, 0.6493], ["In", "1c", 0.5, 0.5, 0.5], ["Si", "1d", 0, 0, 0.5], ["Si", "2g", 0, 0.5, 0.8763]], "relaxed_in": "r²SCAN", "starting_structure": "a calculated one from the Alexandria database"}, "ground_state": {"method": "r²SCAN", "program": "our DFT code", "energy_above_hull_meV_per_atom": 36, "magnetic_order": "none"}, "notes_on_the_results": {"notes": ["Within 1.5 eV of the Fermi level the density of states, per eV and atom and averaged over about 0.1 eV, is highest (0.51) at −1.10 eV. It stays above half of that from −2.88 to +0.97 eV, which reaches beyond those 1.5 eV. Within 1.5 eV of the Fermi level it is lowest (0.22) at +1.05 eV."]}, "run_times": {"this_property": ["Our DFT code, r²SCAN single point with density of states, 2 runs (10 atoms, 256 k-points, 1,350-point k-mesh for the density of states): 29 to 35 s each on 16 vCPUs (AMD EPYC).", "Of these, the runs added for the analysis of the shells (methods run: r²SCAN) used 7.7 vCPU-minutes.", "Of these, the runs added for the analysis of the Fermi level (methods run: r²SCAN) used 9.3 vCPU-minutes.", "A calculation may also rest on runs that weren't added for it."]}}